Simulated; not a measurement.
{"formula": "Sr4LaO(BO3)3", "space_group": "Cm", "property": "large polarons", "method": {"name": "r²SCAN, by Fröhlich's model and Feynman's solution of it, from the band masses, the Born charges and the vibrations at Γ", "program": "dft", "known_error": "In our tests on six simple semiconductors and halides, the electrons' coupling lay within 20% of the value that follows from measurements in five (listed by Devreese, arXiv:cond-mat/0004497) and was half of it in CuCl (whose measured phonon we took from memory), and holes, edges of d or f bands and compounds of Pb, Bi or Po weren't tested."}, "notes": ["Masses are in electron masses, at the polar phonons' energy from each band edge, and α is the Fröhlich coupling. The model leaves out short-range forces, which can trap a carrier whatever its α.", "Here k is in the reciprocal vectors of the cell that is given.", "The remaining notes are on the crystal's structure and ground state.", "The gap in r²SCAN is typically 20 to 30% too narrow, by our tests."], "caution": "Some of these results are doubtful; see the notes after them.", "values": {"electron_frohlich_coupling": 3.03, "electron_polaron_binding_meV": 169, "electron_polaron_mass_m_e": 1.1, "hole_frohlich_coupling": null, "hole_polaron_binding_meV": null, "hole_polaron_mass_m_e": null, "mean_longitudinal_polar_phonon_meV": 53}, "structure": {"cell": {"a": 8.447, "b": 16.645, "c": 3.819, "beta": 101.97}, "sites": [["Sr", "4b", 0, 0.1126, 0], ["Sr", "4b", 0.117, 0.3171, 0.3282], ["La", "2a", 0.3605, 0, 0.6739], ["B", "2a", 0.7344, 0, 0.3733], ["B", "4b", 0.3092, 0.1928, 0.7549], ["O", "2a", 0.1956, 0, 0.0952], ["O", "2a", 0.5665, 0, 0.2866], ["O", "4b", 0.1587, 0.1699, 0.5666], ["O", "4b", 0.3182, 0.4281, 0.417], ["O", "4b", 0.3275, 0.264, 0.9432], ["O", "4b", 0.4427, 0.1442, 0.7507]], "relaxed_in": "r²SCAN", "starting_structure": "a calculated one from the Open Quantum Materials Database"}, "ground_state": {"method": "r²SCAN", "program": "dft", "energy_above_hull_meV_per_atom": 9, "magnetic_order": "none"}, "notes_on_the_results": {"notes": ["ε∞ is 3.00 and ε₀ is 10.4, and 1/ε∞ − 1/ε₀, as a mean over directions, is 0.237. The longitudinal polar modes that screen most lie between 29 and 161 meV. One mean stands for them only roughly.", "Electrons, at Γ: the conductivity mass is 0.58, and α uses ⟨√m⟩² = 0.59. Summed over the polar modes, α is 3.03, and with a mean phonon of 54 meV the length √(ħ/2mω) is 11.0 Å. The polaron is bound by 169 meV, and its mass is 1.1.", "Holes, at Γ: the conductivity mass is 2.8, and α uses ⟨√m⟩² = 3.3. Summed over the polar modes, α is 7.11, and with a mean phonon of 53 meV the length √(ħ/2mω) is 4.7 Å. The polaron is bound by 442 meV, and its mass is 100. With the band's anisotropy, the coupling is taken to add to the polaron's mass as α = 8.17 would in a round band. By direction and band, the masses run from about 1.8 to 12 or more, so one mass stands for them only roughly. The polaron's binding and mass are unsure, since so strongly coupled a carrier may well trap itself and hop, which a large polaron's model doesn't describe. None of these numbers for the holes counts as a value, since in r²SCAN another valley at a point near k = (0.53, 0, −0.3), or a flat stretch of the band, lies within 0.05 eV of their edge, and the model leaves that out."]}, "run_times": {"this_property": ["r²SCAN DFPT Γ-point phonons, permittivity and Born charges with their ground state (18 atoms, 45 k-points, further k-points of its own for the field's response): 31 s on 16 vCPUs (AMD EPYC).", "r²SCAN single point with band energies (18 atoms, 45 k-points, bands at 105 k-points): 12 s on 16 vCPUs (AMD EPYC).", "r²SCAN single point with band energies, 3 runs (18 atoms, 45 k-points, bands at 11 k-points): 10 to 11 s each on 4 vCPUs (AMD EPYC), summing to 32 s.", "Together these used 14 vCPU-minutes."]}}